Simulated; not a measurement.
{"formula": "BaTaF7", "space_group": "Pa-3", "property": "surface energy and band edges", "of": {"face": "(1 0 0)", "termination": "F, with F at 0.29 Å, F (out of TaF) at 0.90 Å, F at 1.08 Å, Ta (out of TaF) at 1.41 Å and F at 2.45 Å beneath it as cut"}, "method": {"name": "r²SCAN on a slab, with HSE06 for the band edges that are marked so", "program": "dft", "known_error": "In our tests on ten faces, ionisation energies were on average 0.4 eV off in HSE06 and 0.8 in r²SCAN, and up to 1.1 and 1.7 too low (MgO), and seven faces' affinities 0.3 and 0.4 eV off on average, and up to 0.9 and 1.2; the surface energy is untested."}, "notes": ["The band edges are the crystal's own, and leave out the face's states in the gap.", "The cut isn't flat, but goes round some atoms.", "The cut breaks 20.4 Ba–F (2.73 to 3.19 Å) bonds per nm², for the two new faces together.", "The slab is bare and stoichiometric. A learned potential (PET-OMat) chose its cut and starting positions, from which r²SCAN relaxed it, with its middle held. A reconstruction may have been missed.", "The values leave out spin–orbit coupling.", "The remaining notes are on the crystal's structure and ground state.", "The gap of a halide in r²SCAN is typically 25 to 35% too narrow, by our tests."], "caution": "Some of these results are doubtful; see the notes after them.", "values": {"surface_energy_J_per_m2": 0.46, "ionisation_energy_eV": 10.99, "electron_affinity_eV": 4.45, "ionisation_energy_hse06_eV": 12.19, "electron_affinity_hse06_eV": 4.08, "gap_at_face_eV": 5.29, "filled_surface_states_above_valence_top_eV": 1.24, "tensile_surface_stress_averaged_over_directions_N_per_m": -0.4, "outer_atoms_move_out_from_slab_middle_A": {"F": -0.11}}, "structure": {"cell": {"a": 9.908}, "sites": [["Ba", "4a", 0, 0, 0], ["Ba", "4b", 0.5, 0.5, 0.5], ["Ta", "8c", 0.2234, 0.2234, 0.2234], ["F", "8c", 0.3358, 0.3358, 0.3358], ["F", "24d", 0.0529, 0.1178, 0.2561], ["F", "24d", 0.1008, 0.1348, 0.7747]], "relaxed_in": "r²SCAN", "starting_structure": "a calculated one from the Materials Project", "slab": {"atoms": 216, "thickness_A": 29.7, "surface_cell": {"a": 9.91, "b": 9.91, "gamma": 90.0}}}, "ground_state": {"method": "r²SCAN", "program": "dft", "energy_above_hull_meV_per_atom": 0, "magnetic_order": "none"}, "notes_on_the_results": {"notes": ["The gap is wider than any in our tests, so the band edges may be off by more than in those.", "The surface stress isn't converged with thickness: a thinner slab gives 0.0 N/m.", "The remaining notes are on the crystal's structure and ground state.", "Learned potentials relaxed some other structures of this formula and put them higher, and DFT didn't calculate them, so one may still be lower."]}, "run_times": {"this_property": ["The learned potential PET-OMat, first guess at the structure, which DFT may not use (72 atoms): 9 s on 4 vCPUs (AMD EPYC).", "The learned potential PET-OMat, screening and relaxations of candidate slabs, 6 runs: from 9 s (at most 128 atoms) to 7.4 min (at most 200 atoms, 3 faces) on 16 vCPUs (AMD EPYC), summing to 18 min.", "r²SCAN relaxation in a fixed cell, 3 runs (4 k-points, cell with vacuum, 8 steps): from 2.7 min (144 atoms) to 6.2 min (216 atoms) on 16 vCPUs (Intel Xeon), summing to 13 min.", "r²SCAN single point, 10 runs: from 16 s (72 atoms, 3×3×3 k-mesh) to 23 min (216 atoms, 16 k-points, cell with vacuum) on 16 vCPUs (Intel Xeon), summing to 50 min.", "r²SCAN single point with band energies, 2 runs: 15 s (72 atoms, 3×3×3 k-mesh, bands at 1 k-point) and 13 min (216 atoms, 9 k-points, bands at 12 k-points, cell with vacuum) on 16 vCPUs (Intel Xeon).", "r²SCAN single point with band energies (72 atoms, 2×2×2 k-mesh, bands at 1 k-point): 34 s on 4 vCPUs (Intel Xeon).", "HSE06 single point with band energies (72 atoms, 2×2×2 k-mesh, bands at 2 k-points): 55 s on 32 vCPUs (AMD EPYC).", "HSE06 single point (144 atoms, 4 k-points, cell with vacuum): 11 min on 16 vCPUs (Intel Xeon).", "Together these used 29 vCPU-hours.", "These runs were for 3 cuts of its faces together."]}}